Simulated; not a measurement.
{"material": "amorphous Ti₅₁Bi₄₉ oxide", "nominal_atomic_percent": {"Bi": 17.79, "O": 63.7, "Ti": 18.51}, "how_its_cells_were_made": "The learned potential PET-MAD-S 1.6 cooled 6 melts of about 101 atoms (starting temperature 3500 to 3800 K) at 77 to 83 K/ps, with its pressure corrected to DFT's, to 45% of their starting temperature, and then to 300 K in a few ps. VASP, in r²SCAN+rVV10 without spin, then relaxed each glass's atoms and volume at 0 K. Springs kept the hot anions from pairing. So fast a quench leaves more disorder than a real glass has, and the composition may really crystallise or unmix.", "cell": "Number 4 of 6. One cell's values scatter about the glass's.", "atoms_in_the_cell": {"Bi": 18, "O": 65, "Ti": 19}, "structure": {"method": "A learned potential's quench, last relaxed in r²SCAN+rVV10 by our DFT code.", "cubic_cell_side_angstrom": 11.274, "positions_angstrom": {"Bi": [[9.0, 4.29, 0.83], [2.67, 9.71, 10.57], [5.29, 5.47, 2.37], [2.79, 4.0, 6.36], [5.84, 2.04, 5.33], [11.19, 6.98, 0.8], [5.49, 8.84, 3.38], [8.91, 7.52, 4.68], [9.62, 10.82, 10.87], [9.16, 2.07, 7.11], [7.63, 7.93, 0.31], [2.1, 7.04, 4.02], [4.92, 3.97, 8.95], [7.88, 5.08, 7.27], [5.24, 0.89, 1.26], [7.5, 9.81, 7.35], [3.52, 10.12, 6.48], [1.33, 1.81, 8.81]], "O": [[9.02, 6.41, 8.44], [3.28, 11.11, 8.69], [6.13, 9.53, 9.31], [3.94, 10.23, 3.02], [7.07, 0.87, 0.19], [1.83, 8.47, 5.74], [0.7, 8.24, 7.96], [0.98, 5.54, 7.31], [7.49, 3.55, 10.95], [6.14, 3.45, 3.77], [4.57, 10.82, 10.96], [3.67, 8.35, 7.77], [5.73, 1.59, 9.22], [10.42, 9.4, 4.61], [0.34, 11.26, 2.42], [9.87, 4.29, 6.89], [9.39, 9.02, 9.68], [4.24, 5.29, 0.33], [9.18, 10.9, 2.71], [1.11, 4.61, 4.62], [5.46, 10.83, 7.2], [0.36, 10.86, 6.66], [2.59, 6.33, 9.04], [3.34, 2.84, 4.5], [5.14, 6.01, 7.99], [1.97, 0.14, 4.51], [7.8, 3.12, 5.64], [4.93, 3.43, 6.92], [6.48, 7.9, 7.26], [2.02, 7.68, 0.49], [9.04, 6.4, 0.28], [2.74, 3.59, 8.66], [9.66, 8.64, 7.02], [6.74, 0.51, 3.72], [0.38, 0.11, 10.46], [6.67, 6.86, 10.07], [9.36, 5.09, 4.47], [10.94, 6.95, 5.42], [4.5, 2.74, 0.48], [9.94, 0.88, 4.81], [1.1, 2.26, 6.45], [6.23, 7.28, 1.72], [10.62, 1.84, 1.06], [3.27, 6.32, 5.95], [0.36, 2.26, 3.76], [7.64, 9.48, 5.05], [0.05, 3.51, 9.18], [11.25, 6.55, 9.92], [7.75, 3.21, 8.35], [8.85, 2.64, 2.86], [4.01, 7.28, 3.1], [8.79, 0.94, 9.32], [9.49, 7.95, 2.7], [1.96, 2.21, 10.84], [1.79, 4.91, 10.99], [10.75, 9.06, 0.83], [4.71, 8.67, 5.36], [4.19, 7.95, 10.39], [2.19, 2.19, 1.92], [1.24, 8.92, 2.99], [7.62, 4.97, 2.29], [7.78, 0.59, 6.23], [2.65, 4.59, 2.32], [6.12, 6.31, 4.93], [2.34, 10.95, 1.05]], "Ti": [[0.98, 5.05, 9.22], [7.96, 3.89, 3.82], [1.03, 1.09, 0.73], [2.15, 10.49, 2.9], [7.4, 1.97, 10.02], [0.04, 9.12, 6.25], [5.15, 7.0, 6.19], [8.19, 11.14, 4.48], [10.24, 1.38, 2.85], [2.18, 7.21, 7.42], [0.55, 0.97, 5.33], [3.08, 6.5, 10.87], [10.9, 5.14, 5.62], [5.53, 7.72, 9.02], [5.08, 11.14, 9.09], [10.16, 7.73, 8.67], [10.54, 9.55, 2.72], [2.9, 3.59, 0.69], [1.99, 3.27, 3.44]]}}, "density": {"method": "The volume that VASP's r²SCAN+rVV10 gave after the learned potential's quench.", "known_error": "It was 4% from the measured density (root mean square) in 45 oxide glasses and dense films.", "g_per_cm3": 6.62}, "thermal_conductivity": {"method": "Calculated by the harmonic theory of Allen and Feldman, in r²SCAN+rVV10 without spin, by our plane-wave PAW DFT code. That relaxed the cell's atoms again at its volume, to 0.003 eV/Å, and found its force constants by perturbation theory, at 500 eV and Γ. They were interpolated to 4×4×4 wavevectors, with the long-ranged forces of the Born charges. A mode's diffusivity sums its couplings to the others by the heat flux, and we gave that sum's delta function a Gaussian's standard deviation of 1 meV, which is four spacings of the lower half of the modes. The modes have Bose–Einstein statistics, and the structure is frozen at every temperature. Anharmonicity, the long free paths of sound waves, any electrons' heat and a film's interfaces are left out.", "known_error": "It usually reads low, and it failed its check on films. For about 55 bulk oxide glasses at room temperature, it gave a median 0.8 of the measured value, and 0.65 to 1.1 for eight in ten. About a quarter of those were measured as diffusivities, which we multiplied by our own heat capacities. For 19 oxide and nitride films the median was 0.8 too, but that range was 0.5 to 1.6, and it predicted the changes between one laboratory's films no better than assuming none. In–Zn and In–Ga–Zn oxides read 0.45 to 0.75, and no oxide of Hf or Zr could be checked. Other temperatures are nearly unchecked, and the cold values can be much lower still, as Si₃N₄'s was at 100 K.", "at_300_k_w_per_m_k": 0.652, "along_x_y_and_z_at_300_k_w_per_m_k": [0.609, 0.686, 0.662], "by_temperature_w_per_m_k": {"100 K": 0.312, "150 K": 0.437, "200 K": 0.533, "250 K": 0.603, "300 K": 0.652, "400 K": 0.715, "500 K": 0.75, "600 K": 0.771}}, "dielectric_response": {"method": "Perturbation theory in r²SCAN+rVV10 by our DFT code, on a shifted 2×2×2 mesh, with the ions' part from the harmonic modes at Γ. One soft mode can dominate that part in a cell.", "known_error": "These weren't themselves checked against measurements. In 356 oxide cells both constants were a median 2% above those of a method in VASP, whose static constant erred by about 25% against measured oxides. That one was 1.6 to 1.8 times too high for five of nine films with much La or Zr, and only 0.4 to 0.6 of the four highest measured constants, those of Nb₂O₅, SrTa₂O₆, LaLuO₃ and a bismuth borate.", "electronic_dielectric_constant": 5.41, "static_dielectric_constant": 28.0, "mean_born_charges_e": {"Bi": 4.39, "O": -2.65, "Ti": 4.91}}, "run_times": ["r²SCAN+rVV10 relaxation, perturbation theory with a field and Allen–Feldman sums in our DFT code (102 atoms): 657 s on 16 vCPUs (AMD EPYC)."]}